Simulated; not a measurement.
{"material": "amorphous SiO₂/largely crystalline HfO₂ with an oxide layer of 50% Ba and 50% Pa", "family": "dipole layers between amorphous silica and largely crystalline hafnia", "design": {"dopant": "Ba", "codopant": "Pa", "share": 50}, "added_cations_1e14_per_cm2": {"Ba": 3.63, "Pa": 3.63}, "method": "Learned potentials made this structure. NEP89 quenched the two films, and PET-MAD relaxed them, and then, with every mass set to 25 u, melted the middle of the stack at 5000 K, held it at 3200 K for 4.5 ps, cooled it to 1400 K in 9 ps and then to 100 K, and relaxed it. r²SCAN at 500 eV (PAW, Γ point, dipole correction) then relaxed it for up to 12 steps, towards 0.12 eV/Å. Atoms tagged 0 stayed where the potentials put them, and those tagged 2 moved as one body. The undoped stacks' and crystalline oxides' values were calculated beforehand in the DFT code, with the same PAW files. A threshold shift is the vacuum step of a blank, which is the same stack with a layer of HfO₂, less this stack's.", "check_against_measurements": "This method missed its check: for six elements, differences between mean shifts were 0.32 V off, where 0.25 was allowed and predicting no change gives 0.44. That supports a large change's direction, and not its size. The other quantities are unchecked. No measured shift was compared for Ba. No measured shift was compared for Pa.", "limits": "There is no silicon channel, gate metal or fixed charge, and the layer was put at the interface by hand. The potentials have no explicit long-range electrostatics. PET-MAD's energies favour large dipoles more than r²SCAN's do, so it probably exaggerates differences between layers. The slab's free faces can set its gap. The melt's height is fixed by an assumed volume for each oxide, which the added thickness mostly repeats.", "note": "This is one small glass. Its step scatters from glass to glass by 0.6 to 1.2 V, depending on the layer, so only the mean of many is a prediction. A state's shares are as the DFT code divides it among the atoms, and another division would give other shares.", "zero_of_the_shifts": "The blank only adds HfO₂ to HfO₂, which should shift nothing, yet its vacuum step lies 0.26 ± 0.05 V from that of the stack with no layer, for an unknown cause. So the zero of these shifts is unsure by about that much, and those from the blank were mostly more negative than the measured ones.", "threshold_shift_of_all_cells_V": {"mean": -0.665, "standard_error": 0.073, "cells": 128, "mean_from_the_stack_with_no_layer": -0.401}, "r2SCAN": {"vacuum_step_hafnia_less_silica_eV": 0.545, "slab_gap_eV": 3.133, "highest_filled_state_shares": {"Si": 0.01, "O": 0.81, "Hf": 0.01, "Pa": 0.17, "Ba": 0.0}, "lowest_empty_state_shares": {"Si": 0.0, "O": 0.12, "Hf": 0.01, "Pa": 0.86, "Ba": 0.0}, "threshold_shift_V": -1.507, "largest_force_left_eV_per_angstrom": 0.088, "dopants": {"Ba": {"effective_coordination_number": 5.46, "oxygen_bond_angstrom": 2.698, "share_of_its_oxygens_on_Si": 0.57, "share_of_its_oxygens_on_Hf": 0.24}, "Pa": {"effective_coordination_number": 4.72, "oxygen_bond_angstrom": 2.15, "share_of_its_oxygens_on_Si": 0.17, "share_of_its_oxygens_on_Hf": 0.56}}, "Si_O_Si_bridges": 44, "oxygens_on_one_Si": 8, "O_O_bonds": 0}, "structure_from_the_learned_potentials": {"cell_angstrom": [10.5, 10.5, 30.0], "elements": "Si O Si O O Si Si O Si O O O O Si O Si O O O O Si O Si O O Si Si Si O O O O Si O O Si O O O Si O O O Si O Si O O O O O O O Si Si O O O O O O O Si Si Si O Si O O Si O O Hf Hf Hf Hf Hf O O O Hf Hf O Hf Hf O O O O O O Hf O O O O O O Hf Hf O Hf O O O O O O Hf O O O Hf O Hf O Hf Hf O O O O O Hf O Hf O O O O O Hf Hf O Hf Hf O O O O O O O O O O O Pa O O Ba Pa Ba O O O O Pa O O Pa O O Ba O Ba", "tags": "1111001010010000000001011110000101010010101000101011001100011111111100112221222221112211211212121111121211121212221211212212121212211221211121221111111111111111111111", "positions_angstrom": [[6.979, 4.764, 9.216], [4.474, 3.27, 12.152], [9.204, 7.851, 15.892], [9.265, 9.334, 15.189], [0.617, 8.298, 5.898], [5.634, 7.336, 8.578], [4.252, 3.535, 10.578], [6.863, 6.361, 9.028], [7.966, 1.322, 12.119], [8.092, 10.269, 7.974], [0.619, 5.64, 6.034], [4.974, 7.787, 9.991], [3.835, 1.949, 5.408], [0.667, 4.243, 6.864], [4.625, 6.351, 7.752], [8.202, 0.136, 6.38], [4.425, 3.103, 7.649], [7.179, 9.641, 5.568], [0.771, 4.534, 8.462], [8.822, 2.155, 8.608], [4.677, 1.736, 8.488], [5.572, 4.216, 9.899], [8.435, 2.931, 7.241], [2.817, 8.956, 9.232], [9.22, 5.245, 12.545], [3.658, 8.555, 10.587], [9.783, 0.217, 14.496], [1.352, 7.004, 6.494], [7.817, 1.752, 6.257], [5.42, 7.312, 5.406], [9.778, 3.491, 6.542], [0.489, 8.506, 10.27], [3.579, 0.453, 6.05], [8.644, 2.793, 12.218], [2.006, 3.444, 6.431], [1.027, 7.391, 11.359], [9.753, 10.49, 5.899], [1.272, 7.04, 8.127], [4.079, 9.746, 11.527], [5.799, 8.831, 5.972], [1.291, 9.656, 18.915], [2.869, 7.014, 5.945], [0.804, 0.161, 14.003], [7.788, 0.97, 9.023], [6.238, 1.427, 8.811], [0.658, 9.84, 6.396], [8.209, 4.466, 10.225], [2.009, 0.063, 5.841], [0.805, 5.975, 10.64], [0.725, 9.852, 8.005], [8.022, 0.689, 10.611], [6.411, 1.447, 12.564], [3.978, 0.544, 7.629], [3.627, 3.347, 6.253], [9.091, 6.876, 12.968], [8.713, 0.363, 13.174], [5.976, 8.555, 7.565], [4.214, 4.76, 5.654], [7.401, 4.099, 7.764], [2.297, 7.12, 14.512], [0.097, 7.476, 12.658], [3.992, 2.035, 9.93], [9.224, 4.085, 11.413], [1.221, 4.572, 10.014], [5.14, 2.253, 13.319], [2.798, 4.256, 10.31], [1.291, 8.567, 8.865], [0.206, 3.585, 10.872], [4.566, 9.791, 5.49], [4.319, 6.324, 6.15], [7.989, 7.775, 16.951], [2.634, 7.599, 11.476], [6.825, 4.391, 23.062], [9.412, 2.638, 24.161], [4.162, 9.64, 24.153], [2.556, 4.397, 19.361], [9.415, 9.638, 24.158], [8.266, 0.892, 24.586], [5.416, 6.139, 22.577], [2.694, 6.14, 22.773], [1.578, 4.391, 23.064], [5.261, 6.081, 20.422], [6.212, 6.859, 18.737], [10.382, 2.556, 20.528], [9.412, 6.137, 24.16], [5.456, 4.394, 24.537], [4.162, 5.558, 18.637], [1.249, 4.397, 20.975], [0.206, 7.893, 24.527], [1.31, 7.952, 20.915], [3.057, 7.504, 17.197], [1.579, 7.891, 23.057], [9.535, 1.51, 15.474], [8.264, 4.391, 24.588], [3.766, 9.695, 18.798], [0.205, 4.386, 24.534], [8.748, 6.096, 19.035], [1.349, 0.848, 20.88], [2.484, 8.005, 19.143], [2.584, 0.87, 19.17], [5.735, 3.132, 14.531], [6.828, 7.886, 23.058], [4.018, 7.783, 20.451], [2.692, 2.643, 22.777], [6.545, 4.55, 17.083], [9.073, 9.734, 18.874], [6.61, 2.502, 18.87], [0.167, 2.633, 22.578], [5.23, 2.68, 20.433], [7.946, 6.137, 22.767], [6.58, 7.899, 20.927], [5.413, 2.649, 22.577], [6.829, 0.891, 23.059], [2.691, 9.642, 22.765], [10.441, 9.621, 20.458], [5.455, 0.892, 24.525], [7.834, 0.806, 19.365], [5.155, 9.602, 20.399], [8.266, 7.884, 24.586], [1.367, 6.154, 19.058], [7.941, 2.643, 22.772], [3.015, 7.895, 24.584], [6.578, 4.457, 20.665], [4.162, 2.642, 24.163], [9.324, 7.904, 20.629], [1.576, 0.891, 23.059], [8.894, 6.782, 14.61], [3.015, 0.889, 24.584], [9.178, 2.278, 18.73], [0.164, 9.642, 22.573], [5.456, 7.891, 24.53], [7.915, 8.002, 19.085], [8.058, 4.158, 18.718], [3.015, 4.394, 24.594], [4.164, 6.141, 24.163], [10.322, 6.089, 20.436], [5.414, 9.637, 22.57], [9.252, 0.851, 20.849], [9.284, 4.225, 20.455], [3.836, 2.709, 18.811], [0.171, 6.136, 22.58], [4.016, 4.361, 20.819], [0.206, 0.886, 24.532], [7.938, 9.638, 22.776], [4.907, 1.336, 16.6], [1.954, 1.278, 17.055], [9.408, 4.19, 17.15], [1.76, 5.948, 15.902], [1.279, 2.671, 19.089], [7.885, 7.604, 12.292], [2.166, 0.971, 12.051], [4.735, 3.2, 16.676], [8.201, 4.081, 14.89], [2.135, 4.219, 17.291], [6.561, 0.912, 20.953], [0.121, 7.366, 16.486], [4.035, 1.185, 13.742], [5.22, 6.714, 16.876], [6.549, 9.702, 18.962], [4.104, 5.137, 15.814], [0.439, 2.728, 16.822], [5.297, 8.042, 15.417], [4.076, 0.925, 20.604], [6.129, 9.074, 13.138], [0.759, 4.063, 15.139], [2.946, 9.794, 15.641]]}, "structure_after_r2SCAN": {"cell_angstrom": [10.5, 10.5, 30.0], "elements": "Si O Si O O Si Si O Si O O O O Si O Si O O O O Si O Si O O Si Si Si O O O O Si O O Si O O O Si O O O Si O Si O O O O O O O Si Si O O O O O O O Si Si Si O Si O O Si O O Hf Hf Hf Hf Hf O O O Hf Hf O Hf Hf O O O O O O Hf O O O O O O Hf Hf O Hf O O O O O O Hf O O O Hf O Hf O Hf Hf O O O O O Hf O Hf O O O O O Hf Hf O Hf Hf O O O O O O O O O O O Pa O O Ba Pa Ba O O O O Pa O O Pa O O Ba O Ba", "tags": "1111001010010000000001011110000101010010101000101011001100011111111100112221222221112211211212121111121211121212221211212212121212211221211121221111111111111111111111", "positions_angstrom": [[6.981, 4.766, 9.215], [4.514, 3.301, 12.137], [9.155, 7.742, 15.738], [9.2, 9.254, 15.095], [0.617, 8.298, 5.898], [5.634, 7.336, 8.578], [4.263, 3.542, 10.572], [6.863, 6.361, 9.028], [7.947, 1.269, 12.07], [8.092, 10.269, 7.974], [0.619, 5.64, 6.034], [4.97, 7.785, 9.98], [3.835, 1.949, 5.408], [0.667, 4.243, 6.864], [4.625, 6.351, 7.752], [8.202, 0.136, 6.38], [4.425, 3.103, 7.649], [7.179, 9.641, 5.568], [0.771, 4.534, 8.462], [8.822, 2.155, 8.608], [4.677, 1.736, 8.488], [5.577, 4.215, 9.874], [8.435, 2.931, 7.241], [2.825, 8.951, 9.2], [9.252, 5.196, 12.459], [3.657, 8.568, 10.568], [9.748, 0.116, 14.398], [1.352, 7.004, 6.494], [7.817, 1.752, 6.257], [5.42, 7.312, 5.406], [9.778, 3.491, 6.542], [0.492, 8.501, 10.26], [3.579, 0.453, 6.05], [8.664, 2.723, 12.151], [2.006, 3.444, 6.431], [1.031, 7.387, 11.354], [9.753, 10.49, 5.899], [1.272, 7.04, 8.127], [4.083, 9.765, 11.487], [5.799, 8.831, 5.972], [1.287, 9.49, 18.716], [2.869, 7.014, 5.945], [0.756, 0.043, 13.867], [7.788, 0.97, 9.023], [6.238, 1.427, 8.811], [0.658, 9.84, 6.396], [8.222, 4.431, 10.188], [2.009, 0.063, 5.841], [0.826, 5.968, 10.631], [0.725, 9.852, 8.005], [8.05, 0.624, 10.573], [6.378, 1.404, 12.424], [3.978, 0.544, 7.629], [3.627, 3.347, 6.253], [9.053, 6.83, 12.814], [8.652, 0.273, 13.107], [5.976, 8.555, 7.565], [4.214, 4.76, 5.654], [7.401, 4.099, 7.764], [2.292, 6.845, 14.309], [0.06, 7.467, 12.616], [3.993, 2.041, 9.923], [9.24, 4.023, 11.359], [1.239, 4.569, 10.009], [5.153, 2.203, 13.246], [2.817, 4.266, 10.282], [1.295, 8.565, 8.866], [0.229, 3.55, 10.826], [4.566, 9.791, 5.49], [4.319, 6.324, 6.15], [7.934, 7.631, 16.784], [2.634, 7.61, 11.444], [6.827, 4.255, 22.848], [9.414, 2.502, 23.947], [4.164, 9.504, 23.939], [2.563, 4.262, 19.156], [9.416, 9.502, 23.944], [8.267, 0.755, 24.372], [5.418, 6.003, 22.364], [2.696, 6.004, 22.559], [1.58, 4.255, 22.85], [5.248, 5.948, 20.222], [6.212, 6.706, 18.547], [10.369, 2.403, 20.337], [9.413, 6.001, 23.946], [5.458, 4.258, 24.323], [4.134, 5.463, 18.477], [1.259, 4.279, 20.753], [0.207, 7.757, 24.313], [1.306, 7.78, 20.692], [3.096, 7.385, 16.985], [1.58, 7.755, 22.843], [9.513, 1.419, 15.352], [8.266, 4.255, 24.374], [3.76, 9.56, 18.594], [0.207, 4.25, 24.32], [8.779, 5.976, 18.839], [1.335, 0.709, 20.661], [2.496, 7.858, 18.943], [2.569, 0.724, 18.959], [5.841, 2.994, 14.467], [6.829, 7.75, 22.844], [4.018, 7.657, 20.262], [2.693, 2.507, 22.563], [6.588, 4.474, 16.926], [9.058, 9.588, 18.679], [6.537, 2.372, 18.57], [0.169, 2.497, 22.364], [5.214, 2.535, 20.237], [7.948, 6.001, 22.553], [6.581, 7.765, 20.714], [5.414, 2.513, 22.363], [6.83, 0.755, 22.845], [2.693, 9.506, 22.551], [10.434, 9.476, 20.254], [5.456, 0.756, 24.312], [7.828, 0.661, 19.151], [5.142, 9.467, 20.195], [8.267, 7.748, 24.372], [1.371, 6.019, 18.802], [7.943, 2.506, 22.558], [3.017, 7.758, 24.37], [6.586, 4.311, 20.407], [4.164, 2.506, 23.949], [9.32, 7.768, 20.447], [1.578, 0.754, 22.845], [8.738, 6.757, 14.427], [3.017, 0.753, 24.37], [9.146, 2.15, 18.548], [0.166, 9.506, 22.359], [5.458, 7.755, 24.316], [7.9, 7.854, 18.93], [8.073, 4.054, 18.578], [3.016, 4.258, 24.38], [4.165, 6.005, 23.949], [10.353, 5.969, 20.23], [5.416, 9.5, 22.356], [9.236, 0.702, 20.641], [9.298, 4.097, 20.273], [3.827, 2.569, 18.622], [0.173, 6.0, 22.366], [4.016, 4.211, 20.63], [0.207, 0.75, 24.318], [7.94, 9.502, 22.562], [4.862, 1.159, 16.373], [1.909, 1.085, 16.895], [9.437, 4.071, 17.03], [1.788, 5.786, 15.78], [1.262, 2.531, 18.893], [7.893, 7.514, 12.025], [2.136, 0.972, 12.011], [4.96, 3.012, 16.636], [8.302, 4.052, 14.777], [2.131, 4.044, 17.09], [6.561, 0.813, 20.724], [0.088, 7.212, 16.224], [4.0, 1.183, 13.63], [5.245, 6.604, 16.673], [6.532, 9.572, 18.765], [4.18, 5.014, 15.743], [0.45, 2.582, 16.685], [5.284, 7.963, 15.208], [4.067, 0.786, 20.396], [6.201, 8.991, 13.051], [0.683, 3.95, 15.009], [2.985, 9.654, 15.48]]}, "run_times": ["melt and quench of 2 cells with the learned potential PET-MAD, 64 runs (166 atoms): 2,533 to 7,048 s each on 4 vCPUs (AMD EPYC, Intel Xeon).", "r²SCAN relaxation, 128 runs (166 atoms): 292 to 1,799 s each on 16 vCPUs (AMD EPYC, Intel Xeon).", "HSE06 single point, 4 runs (166 atoms): 450 to 884 s each on 16 vCPUs (AMD EPYC, Intel Xeon)."]}